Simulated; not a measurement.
{"formula": "RbH3", "space_group": "R3m", "property": "refractive index and optical absorption", "method": {"name": "r²SCAN by independent particles, moved to HSE06's gap, without excitons, local fields, phonons or spin–orbit coupling", "program": "dft", "known_error": "In our tests on 54 crystals with direct gaps over 1.2 eV, it missed the refractive index measured below the gap by 3% on average, while Abbe numbers were about a quarter too high, and absorption near the edge was often only half the measured."}, "notes": ["Coordinates of k are in the reciprocal axes of the conventional cell.", "The remaining notes are on the crystal's structure and ground state.", "The gap in r²SCAN is typically 20 to 30% too narrow, by our tests."], "structure": {"cell": {"a": 4.733, "c": 11.521}, "sites": [["Rb", "3a", 0, 0, 0], ["H", "3a", 0, 0, 0.2501], ["H", "3a", 0, 0, 0.4266], ["H", "3a", 0, 0, 0.4925]], "relaxed_in": "r²SCAN", "starting_structure": "a calculated one from the Alexandria database"}, "values": {"refractive_index_at_long_wavelengths": 1.55, "electronic_permittivity": 2.41, "refractive_index_at_589_nm": 1.6, "refractive_index_at_589_nm_by_polarisation": {"across c": 1.55, "along c": 1.69}, "birefringence_at_long_wavelengths": 0.128, "birefringence_at_589_nm": 0.147, "abbe_number": 16, "onset_of_direct_absorption_at_1_per_μm_eV": 4.52, "onset_above_band_gap_eV": 0.14, "onset_of_direct_absorption_at_10_per_μm_eV": 4.52, "direct_absorption_at_589_nm_per_μm": 0, "efficiency_of_an_ideal_solar_cell_0.5_μm_thick_by_direct_absorption_percent": 0.0}, "ground_state": {"method": "r²SCAN", "program": "dft", "energy_above_hull_meV_per_atom": 53, "magnetic_order": "none"}, "notes_on_the_results": {"notes": ["Every transition is moved up by 0.67 eV, which makes the least direct gap 4.52 eV, as in HSE06. The band gap in HSE06 is 4.38 eV, and without phonons nothing is absorbed between the two.", "The transition across r²SCAN's least direct gap, at a point near k = (0.04, 0.4, 0.09), is allowed: its Kane energy 2|p|²/m is 1.60 eV, as a mean over polarisations (0.96 across c and 2.9 along c).", "Up to 12 eV, the mean ε₂, smoothed by 0.1 eV, has 6 peaks, of which the lowest in energy and the most prominent are 3.9 at 4.8 eV, 2.5 at 6.6 eV, 1.9 at 7.5 eV and 1.3 at 11.1 eV.", "The onsets share the error of HSE06's gap. In our tests on crystals other than halides to which it gave 4 to 6 eV, HSE06 missed 14 measured band gaps by 0.4 eV on average, nearly always too narrow, and 28 edges of absorption by as much, either way.", "The remaining notes are on the crystal's structure and ground state.", "The crystal's relaxation began in space group Cm with 4 atoms in the primitive cell, and ended within 0.03 Å of the higher symmetry of space group R3m."]}, "run_times": {"this_property": ["HSE06 single point with band energies (4 atoms, 4×4×4 k-mesh, bands at 5 k-points): 6 s on 16 vCPUs (Intel Xeon).", "r²SCAN single point with independent-particle optics (4 atoms, 6×6×6 k-mesh, 22 bands, k·p interpolation between the k-points): 21 s on 4 vCPUs (Intel Xeon).", "r²SCAN single point with independent-particle optics (4 atoms, 6×6×6 k-mesh, 1 k-point for the optics, 9 empty bands): 8 s on 4 vCPUs (Intel Xeon).", "Together these used 3.5 vCPU-minutes."]}}